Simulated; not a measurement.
{"material": "amorphous Ga₇₁Mg₂₉ oxide", "family": "amorphous oxide semiconductors", "design": {"base": "Ga", "second": "Mg", "second_percent": 29, "third": null, "third_percent": 0, "fourth": null, "fourth_percent": 0}, "nominal_atomic_percent": {"Ga": 30.15, "Mg": 12.31, "O": 57.54}, "method": "One cell of this glass, which learned potentials quenched from the melt and DFT then relaxed. One cell's values scatter about the glass's. Springs kept the hot anions from pairing. So fast a quench leaves more disorder than a real glass has, and the composition may really crystallise or unmix. VASP then calculated the cells in r²SCAN+rVV10 at one k-point, without spin. A cell counts as relaxed if no force is over 0.15 eV/Å. A learned potential proposes how the ions follow a strain or a field, and directions in which it slides are pinned. That can leave one cell's modulus a fifth too high. The moduli are Voigt's averages, an upper bound. Neighbours are counted within 1.32 times the cation's usual distance to its three nearest anions, and their means are over the cations. The mean bond length averages each kind of bond's median. The formation energy is from the elements' crystals and molecules, whose runs had their own cutoff and k-meshes, with no correction. The electrons' responses are plain r²SCAN's. The spectrum is of independent electrons on a finer mesh, with the empty bands raised by HSE06's shift. Tauc's line is fitted where α is 30,000 to 200,000 per cm, and no gap is given where it ends well below the cells' lowest transitions. The index is at 633 nm, from ε∞ in a finite field, with that spectrum's dispersion.", "check_against_measurements": {"summary": "Against measurements on dense films and bulk glasses of oxides and oxynitrides, this method's mean error, and its root-mean-square error in a change, were: density 1% low and 5% (45 cases); Young's modulus 18% low and 21% (29 cases); index 1% high and 3% (34 cases); dielectric constant κ 3% low and 37% (76 cases); Tauc gap 13% low and 23% (31 cases, and 1 with no value). Over amorphous materials of all sorts, they were 1% high and 2% for 50 bond lengths, and 1% high and 13% for 53 coordination numbers. No formation energy or thermal conductivity was compared.", "properties": {"density": {"bar": "met", "least_change_taken_as_resolved": "12%"}, "Young's modulus": {"bar": "missed, with an error in a change of 21% (23% among films), against a bar of 11% and 64% for predicting no change", "least_change_taken_as_resolved": "26%"}, "refractive index": {"bar": "missed, with an error in a change of 4.1% among films, against a bar of 3.5% and 19% for predicting no change", "least_change_taken_as_resolved": "7%"}, "dielectric constant κ": {"bar": "missed, with an error in a change of 37% (45% among films), against a bar of 15% and 90% for predicting no change", "least_change_taken_as_resolved": "57%"}, "mean bond length": {"bar": "missed, with an error in a change of 2.7% among films, against a bar of 2% and 22% for predicting no change", "least_change_taken_as_resolved": "4%"}, "mean coordination number": {"bar": "missed, with an error in a change of 13% (15% among films), against a bar of 10% and 69% for predicting no change", "least_change_taken_as_resolved": "17%"}}}, "atoms_in_the_cell": {"Ga": 30, "Mg": 12, "O": 57}, "density_g_per_cm3": 4.554, "mean_coordination": 4.452, "mean_bond_length_angstrom": 1.922, "formation_energy_ev_per_atom": -2.246, "static_dielectric_constant": 10.771, "refractive_index": 1.813, "electronic_dielectric_constant": 3.198, "hse06_gap_between_levels_at_gamma_ev": 3.338, "failures": ["It gave no elastic constants. They came out unstable, which this method's noise can cause."], "structure_from_the_learned_potential": {"cubic_cell_side_angstrom": 10.685, "positions_angstrom": {"Ga": [[0.118, 3.866, 5.47], [0.261, 10.513, 1.462], [7.303, 0.527, 6.593], [8.619, 10.181, 9.447], [4.842, 10.406, 3.082], [1.076, 3.295, 2.24], [8.495, 5.354, 7.966], [9.309, 7.458, 1.831], [4.67, 6.982, 2.132], [2.859, 1.258, 4.775], [4.165, 3.896, 3.25], [4.41, 10.463, 7.048], [6.104, 3.379, 0.856], [6.775, 8.998, 1.153], [5.749, 6.251, 5.095], [8.107, 2.495, 9.242], [2.818, 0.997, 1.183], [3.279, 4.982, 0.381], [1.375, 9.243, 8.296], [3.675, 7.35, 7.471], [0.335, 8.898, 3.8], [5.687, 0.513, 10.392], [3.49, 8.575, 4.7], [6.85, 1.939, 3.758], [3.765, 2.08, 9.026], [8.847, 4.237, 2.262], [2.305, 4.473, 8.052], [8.929, 6.481, 4.777], [1.462, 1.516, 7.202], [10.065, 7.485, 9.121]], "Mg": [[0.309, 1.393, 9.834], [6.626, 8.217, 8.377], [7.819, 9.248, 4.226], [1.866, 8.097, 0.797], [10.645, 4.508, 10.177], [9.755, 9.415, 6.649], [4.696, 3.083, 6.31], [1.043, 6.86, 6.021], [5.632, 5.143, 8.379], [7.663, 3.616, 6.133], [10.067, 1.372, 4.604], [7.274, 6.123, 0.063]], "O": [[6.929, 9.64, 10.066], [9.063, 7.081, 0.082], [0.962, 8.22, 9.784], [8.668, 10.631, 5.528], [0.675, 2.9, 3.936], [9.435, 2.763, 5.935], [4.905, 0.648, 8.732], [4.344, 8.561, 3.068], [4.394, 7.402, 5.741], [9.621, 8.264, 4.828], [3.486, 1.418, 6.778], [9.819, 0.02, 0.021], [8.837, 6.008, 2.936], [1.937, 4.692, 9.859], [2.009, 10.048, 0.894], [3.38, 0.872, 2.943], [10.512, 4.352, 1.45], [2.395, 6.085, 7.203], [8.428, 2.754, 3.316], [10.136, 5.68, 8.665], [1.218, 0.807, 5.5], [10.601, 10.607, 3.241], [6.537, 0.132, 3.658], [2.842, 3.939, 1.931], [8.769, 8.722, 8.339], [6.849, 1.969, 10.567], [5.725, 4.78, 6.17], [6.155, 9.778, 6.97], [5.652, 2.912, 2.619], [1.082, 1.732, 1.155], [3.627, 2.988, 4.7], [8.348, 5.443, 6.172], [7.649, 4.4, 0.878], [7.134, 7.36, 4.702], [1.983, 1.855, 8.996], [9.798, 2.867, 9.64], [4.848, 5.646, 3.437], [6.499, 2.038, 5.698], [6.14, 7.289, 1.116], [4.957, 7.059, 8.613], [5.064, 4.648, 10.676], [0.307, 8.21, 2.057], [8.071, 0.874, 8.298], [1.748, 8.178, 4.687], [4.01, 10.315, 5.062], [3.103, 9.164, 7.605], [4.148, 1.801, 0.204], [8.203, 8.911, 2.265], [0.017, 5.621, 5.021], [5.368, 10.226, 1.263], [4.082, 3.724, 8.168], [3.183, 6.689, 1.098], [0.363, 0.096, 8.034], [0.335, 8.091, 7.297], [7.388, 3.79, 8.169], [7.256, 6.345, 8.826], [1.321, 3.424, 6.893]]}}, "structure_relaxed_by_dft": {"cubic_cell_side_angstrom": 10.632, "positions_angstrom": {"Ga": [[0.086, 3.837, 5.462], [0.276, 10.437, 1.44], [7.262, 0.524, 6.557], [8.607, 10.135, 9.366], [4.797, 10.365, 3.074], [1.076, 3.275, 2.256], [8.458, 5.299, 7.903], [9.309, 7.379, 1.789], [4.672, 6.942, 2.109], [2.763, 1.281, 4.74], [4.141, 3.882, 3.251], [4.393, 10.431, 6.995], [6.036, 3.317, 0.841], [6.749, 8.964, 1.149], [5.732, 6.221, 5.08], [8.068, 2.497, 9.216], [2.814, 1.026, 1.153], [3.253, 4.947, 0.366], [1.38, 9.243, 8.291], [3.651, 7.321, 7.471], [0.352, 8.873, 3.786], [5.671, 0.489, 10.312], [3.489, 8.525, 4.688], [6.817, 1.901, 3.742], [3.748, 2.099, 8.978], [8.791, 4.192, 2.26], [2.223, 4.471, 8.03], [8.878, 6.458, 4.74], [1.42, 1.486, 7.193], [10.06, 7.426, 8.991]], "Mg": [[0.289, 1.477, 9.848], [6.602, 8.173, 8.339], [7.807, 9.2, 4.182], [1.896, 8.068, 0.791], [10.511, 4.638, 10.183], [9.746, 9.417, 6.602], [4.627, 3.076, 6.287], [1.031, 6.824, 5.981], [5.594, 5.11, 8.384], [7.563, 3.591, 6.1], [9.981, 1.361, 4.57], [7.277, 6.059, 0.064]], "O": [[6.909, 9.572, 9.994], [9.172, 6.823, 0.058], [0.965, 8.179, 9.749], [8.625, 10.588, 5.474], [0.714, 2.839, 3.96], [9.336, 2.737, 5.918], [4.925, 0.701, 8.644], [4.314, 8.514, 3.04], [4.396, 7.373, 5.751], [9.584, 8.234, 4.812], [3.422, 1.426, 6.744], [9.762, 0.055, 0.023], [8.763, 5.972, 2.912], [1.865, 4.681, 9.839], [2.039, 10.007, 0.855], [3.34, 0.9, 2.925], [10.469, 4.354, 1.489], [2.367, 6.066, 7.163], [8.412, 2.701, 3.311], [10.148, 5.629, 8.49], [1.154, 0.727, 5.5], [10.553, 10.573, 3.219], [6.523, 0.092, 3.612], [2.836, 3.91, 1.917], [8.729, 8.658, 8.272], [6.854, 1.914, 10.545], [5.694, 4.731, 6.134], [6.131, 9.705, 6.932], [5.623, 2.887, 2.626], [1.063, 1.732, 1.153], [3.55, 3.007, 4.695], [8.276, 5.4, 6.107], [7.599, 4.335, 0.867], [7.096, 7.354, 4.669], [1.978, 1.782, 8.999], [9.744, 2.952, 9.615], [4.842, 5.619, 3.428], [6.414, 2.009, 5.667], [6.16, 7.235, 1.107], [4.933, 7.018, 8.622], [5.043, 4.617, 10.59], [0.34, 8.187, 2.032], [8.049, 0.889, 8.242], [1.749, 8.125, 4.673], [3.986, 10.283, 5.025], [3.104, 9.146, 7.603], [4.173, 1.837, 0.206], [8.22, 8.855, 2.21], [0.017, 5.586, 4.972], [5.317, 10.168, 1.242], [4.023, 3.745, 8.127], [3.182, 6.655, 1.077], [0.29, 0.104, 8.024], [0.366, 8.082, 7.25], [7.306, 3.763, 8.131], [7.244, 6.315, 8.787], [1.268, 3.382, 6.888]]}}, "run_times": ["melt and quench on the learned potential PET-MAD-S 1.6 (with VASP's single points, to correct its pressure), 6 runs (99 to 101 atoms): 2,053 to 3,071 s each on 16 vCPUs (AMD EPYC).", "r²SCAN+rVV10 relaxation in VASP, 6 runs (99 to 101 atoms): 774 to 1,893 s each on 16 vCPUs (AMD EPYC, Intel Xeon).", "r²SCAN response to a field in VASP, 4 runs (99 to 101 atoms): 1,358 to 2,921 s each on 16 vCPUs (AMD EPYC).", "r²SCAN+rVV10 force constants in VASP, 4 runs (99 to 101 atoms): 1,161 to 1,459 s each on 16 vCPUs (AMD EPYC, Intel Xeon).", "r²SCAN+rVV10 elastic constants in VASP, 4 runs (99 atoms): 1,314 to 2,217 s each on 16 vCPUs (AMD EPYC, Intel Xeon).", "HSE06 levels in VASP, 4 runs (99 to 101 atoms): 199 to 333 s each on 16 vCPUs (AMD EPYC, Intel Xeon).", "r²SCAN optical spectrum in VASP, 4 runs (99 to 101 atoms): 1,057 to 3,218 s each on 16 vCPUs (AMD EPYC, Intel Xeon).", "r²SCAN+rVV10 elastic constants in VASP, with no result, 2 runs: 2,249 to 2,428 s each on 16 vCPUs (AMD EPYC)."]}